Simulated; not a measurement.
{"formula": "Rb2WO2F4", "space_group": "C2/m", "property": "phonon spectrum", "method": {"name": "harmonic phonons by finite displacements in r²SCAN", "program": "Our DFT code for the forces and phonopy 4.13 for the interpolation, with our own scripts for the force constants and sums", "known_error": "In our tests of r²SCAN, 11 of 136 crystals with a measured structure had an imaginary mode, and in 7 crystals whose lowest mode was at 20i to 73i cm⁻¹, VASP's lay within 9 cm⁻¹ of it."}, "notes": ["The force constants are from frozen waves at 9 distinct wavevectors, on a superlattice that is at least 11 Å across.", "The LO–TO splitting is from Born charges and ε∞ found by perturbation theory in our DFT code with r²SCAN.", "The zone's boundary is listed only where a wave doubles the cell.", "The dispersion's lines are in the reciprocal axes of the conventional cell, and run from Γ up to the wave that doubles the primitive cell. A point with * is interpolated, which is least sure for the lowest branches, and can make a real mode imaginary. At ζ = 0 the longitudinal modes have their shift for that direction.", "A negative frequency is an imaginary one.", "Wavevectors q are in the reciprocal axes of the conventional cell.", "The values leave out spin–orbit coupling.", "The remaining notes are on the crystal's structure and ground state.", "The gap in r²SCAN is typically 20 to 30% too narrow, by our tests."], "caution": "Some of these results are doubtful; see the notes after them.", "values": {"has_imaginary_modes": true, "most_imaginary_frequency_cm-1": -55, "most_imaginary_at": "q = (1/2, 1/2, 1/2)", "highest_frequency_cm-1": 885, "optical_frequencies_at_gamma_cm-1": [58, 61, 70, 78, 82, 87, 88, 97, 98, 103, 116, 195, 223, 247, 271, 306, 363, 365, 534, 542, 548, 600, 750, 872], "frequencies_at_zone_boundary_cm-1": {"q = (1/2, 1/2, 1/2)": [-55, 48, 56, 60, 63, 76, 83, 86, 89, 92, 98, 99, 106, 121, 235, 239, 259, 269, 315, 354, 374, 543, 551, 559, 601, 758, 874], "q = (1, 0, 1/2)": [-42, 42, 52, 64, 72, 76, 80, 86, 88, 90, 95, 102, 102, 122, 227, 240, 254, 271, 320, 356, 362, 534, 543, 564, 611, 763, 877], "q = (0, 0, 1/2)": [-34, 46, 48, 67, 70, 71, 72, 78, 79, 84, 92, 98, 100, 109, 222, 234, 251, 269, 314, 361, 368, 535, 543, 569, 601, 778, 873], "q = (1/2, 1/2, 0)": [33, 42, 58, 61, 64, 66, 76, 81, 86, 98, 100, 107, 115, 140, 197, 248, 267, 267, 309, 360, 372, 526, 546, 585, 600, 774, 873], "q = (1, 0, 0)": [39, 41, 58, 60, 61, 67, 76, 78, 101, 102, 104, 107, 117, 129, 204, 232, 251, 275, 314, 359, 361, 534, 540, 548, 609, 812, 877]}, "dispersion_cm-1": {"(ζ, 0, 0)": {"ζ = 0": [0, 0, 0, 61, 66, 70, 82, 83, 87, 88, 97, 103, 116, 126, 206, 223, 247, 271, 315, 363, 365, 534, 548, 550, 600, 831, 872], "ζ = 1/2*": [25, 28, 52, 61, 64, 68, 72, 80, 90, 99, 102, 107, 120, 123, 205, 228, 248, 273, 315, 362, 363, 534, 545, 549, 604, 821, 875], "ζ = 1": [39, 41, 58, 60, 61, 67, 76, 78, 101, 102, 104, 107, 117, 129, 204, 232, 251, 275, 314, 359, 361, 534, 540, 548, 609, 812, 877]}, "(0, ζ, 0)": {"ζ = 0": [0, 0, 0, 58, 61, 70, 78, 82, 87, 94, 97, 97, 103, 142, 195, 247, 271, 285, 306, 363, 365, 534, 542, 600, 607, 750, 872], "ζ = 1/2*": [29, 43, 55, 61, 66, 66, 75, 82, 87, 100, 105, 105, 107, 146, 196, 248, 261, 279, 307, 361, 370, 526, 545, 582, 611, 763, 876], "ζ = 1": [39, 41, 58, 60, 61, 67, 76, 78, 101, 102, 104, 107, 117, 129, 204, 232, 251, 275, 314, 359, 361, 534, 540, 548, 609, 812, 877]}, "(0, 0, ζ)": {"ζ = 0": [0, 0, 0, 58, 61, 70, 82, 87, 88, 95, 97, 103, 113, 116, 223, 244, 247, 271, 307, 363, 365, 534, 548, 575, 600, 790, 872], "ζ = 1/4": [28, 28, 35, 48, 57, 72, 79, 83, 90, 91, 94, 100, 108, 110, 223, 240, 247, 271, 310, 362, 366, 535, 545, 572, 601, 784, 873], "ζ = 1/2": [-34, 46, 48, 67, 70, 71, 72, 78, 79, 84, 92, 98, 100, 109, 222, 234, 251, 269, 314, 361, 368, 535, 543, 569, 601, 778, 873]}}, "density_of_states": {"bin_width_cm-1": 50, "percent_of_modes": [7, 32, 12, 0, 8, 6, 4, 7, 0, 0, 7, 4, 3, 0, 0, 3, 0, 4], "percent_imaginary": 1.7}, "mean_frequency_cm-1": null, "zero_point_energy_meV_per_atom": null, "vibrational_entropy_J_per_K_mol_atoms": null, "isochoric_heat_capacity_J_per_K_mol_atoms": null}, "structure": {"cell": {"a": 10.599, "b": 5.892, "c": 4.818, "beta": 91.46}, "sites": [["Rb", "4i", 0.3229, 0, 0.6937], ["W", "2a", 0, 0, 0], ["O", "4i", 0.1472, 0, 0.199], ["F", "8j", 0.0668, 0.2351, 0.7684]], "relaxed_in": "r²SCAN", "starting_structure": "a calculated one from the Materials Project"}, "ground_state": {"method": "r²SCAN", "program": "our DFT code", "energy_above_hull_meV_per_atom": 134, "magnetic_order": "none"}, "notes_on_the_results": {"notes": ["There are imaginary modes at 4 of the 9 wavevectors that were calculated. The lowest calculated mode is 55i cm⁻¹ at q = (1/2, 1/2, 1/2). It has 56% of its kinetic energy on F and 36% on O. O moves furthest. So the crystal would distort at 0 K, unless zero-point motion prevents it. Heat can make such a structure stable, which harmonic phonons can't show.", "The optical frequencies at Γ are without the shift of the longitudinal modes, which takes none above the highest.", "The sums over the modes don't count as values, since they need every mode to be real. With every imaginary mode, which is 1.7% of all, taken as a real one of the same size, the sums over the zone give a mean frequency of 260 cm⁻¹, a zero-point energy of 48.4 meV per atom, and at 298 K an entropy of 32.7 and a heat capacity of 20.9 J/(K·mol of atoms). The lowest gap in the spectrum runs from 146 to 195 cm⁻¹.", "The remaining notes are on the crystal's structure and ground state.", "The crystal lies 134 meV per atom above another structure of this formula, one built by analogy with a form of Rb₂MoO₂F₄, in space group Ama2."]}, "run_times": {"this_property": ["Our DFT code, r²SCAN single point, 19 runs (9 atoms, 128 k-points): 14 to 30 s each on 4 vCPUs (Intel Xeon), summing to 6.4 min.", "Our DFT code, r²SCAN single point, 87 runs: from 7 s (18 atoms, 64 k-points) to 48 s (36 atoms, 32 k-points) on 16 vCPUs, summing to 30 min.", "Our DFT code, r²SCAN DFPT permittivity and Born charges with their ground state (9 atoms, 96 k-points, further k-points of its own for the field's response): 7 s on 16 vCPUs (Intel Xeon).", "phonopy, phonon spectrum and thermal properties from given force constants (9 atoms): 4 s on 4 vCPUs (AMD EPYC).", "phonopy, phonon density of states from given force constants (9 atoms): 3 s on 4 vCPUs (AMD EPYC).", "phonopy, phonon dispersion from given force constants (9 atoms): 2 s on 4 vCPUs (AMD EPYC).", "Together these used 8.5 vCPU-hours."]}}